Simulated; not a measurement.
{"fragment": "H2", "formula": "H2", "covered_by": "F*, 12 in the cell, or 11.9 a nm²", "face": "Rh(111)", "about": "Part of a network of reactions for the thermal atomic layer deposition of Rh on itself. The slab was cut from the crystal at rev-vdW-DF2's lattice (a = 3.811 Å), and is 6.6 Å thick, with its lowest 50% of atoms held. In rev-vdW-DF2's tests of this slab with Cl, CO and an adatom, a finer k-mesh than the energies' moved an energy of adsorption by up to 0.01 eV (0.6%), a wider cell (where the site was the same) by 0.04 eV (2.1%), and more held layers by 0.06 eV (3.0%), where the percentages are of those energies' mean size. The clean slab has no moment in rev-vdW-DF2, but r²SCAN+rVV10 has a magnetic state that is 3 meV an atom lower, which isn't used.", "method": "Plane-wave PAW DFT in our DFT code. rev-vdW-DF2 made the structures and vibrations, from starts that learned potentials proposed, and r²SCAN+rVV10, optB88-vdW and RPBE are single points on those structures. optB88-vdW is close kin to rev-vdW-DF2, so their agreement shows little. RPBE has no dispersion, so it binds large fragments too weakly, to the slab and to each other. A star marks what is adsorbed. Energies are electronic, with no zero-point energy unless they say so. PET-MAD ran with D3 dispersion. The slab is Rh64, with its lowest 32 atoms held, in a cell of 1.01 nm² by 22.5 Å, with a dipole correction. Its k-mesh is 2×2 shifted for structures and 3×3 shifted for energies, which are extrapolated from a Gaussian smearing of 0.2 eV. Each energy had a search for lower electronic states. rev-vdW-DF2's also tested for a magnet, and the other methods have spin only where it found one. In a bond or a structure the slab's atoms are marked (s) and the layer's (l), and z is from the slab's highest atom under the layer alone. Atoms count as bonded within 1.22 times the sum of their covalent radii plus 0.1 Å, and hollows of different stacking aren't told apart. Wavenumbers are with the slab held still, so by the reduced mass the stretch of a bond to one of its atoms is too low, by up to about half where that atom is much the lighter. The layer is held still too, so the stretch of a heavy atom's bond to one of its light atoms can be several times too low. The layer's copies are spectators, and whatever the equation names is added to them. Every structure has that same count, which stay whole on the slab but are arranged anew, and its energy is taken against the layer alone, as its own search arranged it, which needn't be the lowest way. What is added can squeeze the spectators into the rest of a small cell, which can cost more than on a wide face at this coverage. Only a metal atom that is added, bare or in a complex, may bond to spectators, and not if one of its ligands is their like. Any other bond to one counts as another species, and so as another step. Whether such a layer would form, or last at a process's temperature, isn't tested here.", "the_layer_alone_in_rev-vdW-DF2": {"copies_by_their_bonds": {"F to 2 Rh": 6, "F to 1 Rh": 4, "F to 3 Rh": 2}}, "known_errors": ["Against 9 binding energies of H, O and small molecules on Ru, Rh and Ir, derived from measurements, the mean absolute error was 0.33 eV (29% of the mean size) in rev-vdW-DF2, 0.49 (43%) in r²SCAN+rVV10, 0.33 (29%) in optB88-vdW and 0.29 (25%) in RPBE. In rev-vdW-DF2, all of them were too strong. RPBE's error is mostly that of NH₃ and two alkanes, which it binds too weakly or not at all. In rev-vdW-DF2, 7 differences between them of over 0.2 eV (0.61 on average) were 25% off, and 100% had the right sign. So rev-vdW-DF2 missed our pass mark (0.2 eV and 25%, with differences under 50% off and 85% right in sign). Trends between faces are barely tested. No measured case had a halogen, a precursor or a large ligand, or was on Mo or a compound.", "That check is of clean faces. Among spectators only two values were checked, water's binding among O on Ru and CO's barrier to burning among O on Rh (with 0.44 of a layer, against the measured 0.5), and the mean absolute error was 0.18 eV (20% of the mean size) in rev-vdW-DF2, 0.33 (37%) in r²SCAN+rVV10, 0.18 (21%) in optB88-vdW and 0.27 (30%) in RPBE. These are too few for a pass.", "A lower arrangement may exist. A fragment that is no step's reactant has seldom had such a start.", "Of 161 random states and tops on covered faces, a search twice as long from another seed found one lower by over 0.1 eV for 29 (18%), by 1.12 eV at most, and only a higher one for 25. It found one for 1 of the 2 that had none.", "In 14 random cases with no spin in the narrower cells, VASP's r²SCAN+rVV10 gave the saddles' heights over their two ends within 0.008 eV of this program's on average (1.0% of their mean size), and 0.04 eV at worst."], "search": "The learned potential PET-MAD relaxed 56 starts, and then 32 changes to the lowest. The starts brought the free molecule down onto the layer or into a hole in it, or took its poses from the clean face, so a lower form may lie behind a barrier. Some were set aside, as it bonded to a spectator (1 start); it left the surface (1 start). Another learned potential relaxed the lowest again. DFT relaxed 5 of the proposed structures.", "reaction": "H2(g) → H2*", "its_energy_eV": {"covered": {"rev-vdW-DF2": -0.32, "r²SCAN+rVV10": -0.44, "optB88-vdW": -0.27, "RPBE": 0.05, "range": "0.49 eV, 181% of their mean size (0.17 eV without RPBE)", "signs": "differ, but only by RPBE's"}, "clean": {"rev-vdW-DF2": -0.47, "r²SCAN+rVV10": -0.65, "optB88-vdW": -0.39, "RPBE": -0.22}}, "rise_from_the_clean_face_eV": {"rev-vdW-DF2": 0.14, "r²SCAN+rVV10": 0.22, "optB88-vdW": 0.12, "RPBE": 0.27, "range": "0.15 eV, 80% of their mean size (0.10 eV without RPBE)", "signs": "agree"}, "entrance": {"about": "A rough estimate of what it costs to get through the layer. PET-MAD pressed the molecule through the layer onto the slab and lifted it off in several ways, and DFT relaxed only the highest point of the lowest one or two, with the height of its centre held and springs that keep its bonds from stretching far, which can raise it. A point whose layer then moved by over 0.8 Å is passed over, so the easiest way in may be lower. It lay 2.6 Å from the slab. That is no saddle, it includes any rearranging of the layer, and the factor has no entropy. The layer moved by up to 0.3 Å in that relaxation, so a point further in may lie higher.", "above_the_free_molecule_eV": {"rev-vdW-DF2": 0.21, "r²SCAN+rVV10": 0.13, "optB88-vdW": 0.2, "RPBE": 0.5, "range": "0.37 eV, 142% of their mean size (0.08 eV without RPBE)", "signs": "agree"}, "°C": [200, 300, 400], "log10_Boltzmann_factor": {"rev-vdW-DF2": [-2.2, -1.8, -1.6], "r²SCAN+rVV10": [-1.4, -1.1, -1.0], "optB88-vdW": [-2.1, -1.7, -1.5], "RPBE": [-5.4, -4.4, -3.8], "range": [4.0, 3.3, 2.8], "range_without_RPBE": [0.8, 0.7, 0.6]}}, "in_rev-vdW-DF2": {"bonded": "H to 1 Rh (×2)", "bonded_on_the_clean_face": "H to 1 Rh (×2)", "bonds_to_the_slab_Å": {"H1–Rh(s)": [1.79], "H2–Rh(s)": [1.79]}, "own_bonds_Å": {"H1–H2": 0.84}, "bader_charge_e": 0.17, "bader_charges_e": {"H1": 0.08, "H2": 0.09}, "work_function_eV": {"the_layer_alone": 8.14, "with_it": 8.02}, "wavenumbers_cm-1": "200 386 425 831 1421 3101", "to_the_nearest_spectators_Å": ["H2–F(l) 2.26", "H1–F(l) 2.33", "H1–F(l) 2.53"], "structure_Å": "H1 0.00 0.00 1.76; H2 -0.44 0.71 1.76; Rh(s) -0.17 0.38 0.02; F(l) -1.42 2.75 1.85; F(l) 1.35 -1.90 1.85; F(l) -1.47 -2.06 1.87"}, "doubts": ["Some of these results are doubtful; see the notes after them."], "notes_on_the_results": {"doubts": ["On PET-MAD 30 of 40 starts of H2* on the clean face broke up, so it may split as it lands. Its state is only the lowest that stayed whole."]}, "run_times": ["a search for a fragment's layers with the learned potential PET-MAD (88 atoms): 1,709 s on 16 vCPUs (AMD EPYC).", "anneals by molecular dynamics, and relaxations with a learned potential, and not DFT (76 atoms): 104 s on one shared H100.", "relaxations with a learned potential, and not DFT, 2 runs (76 to 78 atoms): 2 to 3 s each on one shared H100.", "rev-vdW-DF2 relaxation of a slab in our DFT code, 9 runs (76 to 78 atoms): 58 to 322 s each on 16 vCPUs (AMD EPYC, Intel Xeon).", "rev-vdW-DF2 single point on a slab in our DFT code, with a search for lower electronic states, 4 runs (76 to 78 atoms): 21 to 850 s each on 16 vCPUs (AMD EPYC, Intel Xeon).", "a search for a fragment's poses with the learned potential PET-MAD (66 atoms): 152 s on 16 vCPUs (AMD EPYC).", "a search for a fragment's poses among spectators with the learned potential PET-MAD (78 atoms): 352 s on 16 vCPUs (AMD EPYC).", "r²SCAN+rVV10 single point on a slab in our DFT code, with a search for lower electronic states, 3 runs (76 to 78 atoms): 120 to 519 s each on 16 vCPUs (AMD EPYC, Intel Xeon).", "optB88-vdW single point on a slab in our DFT code, with a search for lower electronic states, 3 runs (76 to 78 atoms): 36 to 87 s each on 16 vCPUs (AMD EPYC).", "RPBE single point on a slab in our DFT code, with a search for lower electronic states, 3 runs (76 to 78 atoms): 35 to 68 s each on 16 vCPUs (AMD EPYC, Intel Xeon).", "rev-vdW-DF2 force constants of an adsorbate by finite differences in our DFT code (78 atoms): 383 s on 16 vCPUs (Intel Xeon).", "rev-vdW-DF2 relaxation with a molecule's height held in our DFT code, with the learned potential PET-MAD choosing the steps, 2 runs (78 atoms): 202 to 220 s each on 16 vCPUs (Intel Xeon)."]}